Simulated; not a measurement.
{"formula": "NbNi6Zn", "space_group": "P4/mmm", "property": "plasma frequency and Fermi velocity", "method": {"name": "r²SCAN", "program": "The DFT code and BoltzTraP2 26.3.1", "known_error": "In our tests on 28 metals, its plasma frequencies missed the measured ones by 13% in the median and were mostly too high, most of all in the magnets Fe and FeSn, at 1.7 and 2.6 times the measured."}, "notes": ["BoltzTraP2 interpolated the bands from 500 irreducible k-points. The sums over the Fermi surface are at 300 K, without spin–orbit coupling. The plasma frequency is Drude's, unscreened. All electrons are taken to have one mean free path λ, which isn't calculated. Correlations that make electrons heavier are left out.", "These are the figures of the magnetic order that is given, and can change much with that order."], "caution": "The crystal's structure or ground state is in some doubt; see the notes after the results.", "values": {"plasma_frequency_eV": 2.66, "rms_fermi_velocity_1e5_m_per_s": 2.4, "resistivity_times_mean_free_path_1e-16_ohm_m2": 21.7, "lowest_plasma_frequency_eV": 2.19, "highest_plasma_frequency_eV": 2.87, "resistivity_times_mean_free_path_along_best_axis_1e-16_ohm_m2": 20.2, "resistivity_times_mean_free_path_along_worst_axis_1e-16_ohm_m2": 25.5, "spin_polarisation_of_current_percent": -3}, "structure": {"cell": {"a": 3.613, "c": 7.038}, "sites": [["Nb", "1a", 0, 0, 0], ["Ni", "1c", 0.5, 0.5, 0], ["Ni", "1d", 0.5, 0.5, 0.5], ["Ni", "4i", 0, 0.5, 0.2552], ["Zn", "1b", 0, 0, 0.5]], "relaxed_in": "r²SCAN", "starting_structure": "a calculated one from the Open Quantum Materials Database"}, "ground_state": {"method": "r²SCAN", "program": "dft", "energy_above_hull_meV_per_atom": 0, "magnetic_order": "ferromagnetic"}, "notes_on_the_results": {"notes": ["The plasma frequency is 2.87 eV in the ab plane and 2.19 along c, with a root mean square of 2.66.", "The resistivity times λ is 20.2 × 10⁻¹⁶ Ω m² in the ab plane and 25.5 along c, with a harmonic mean of 21.7.", "The mean plasma frequency is 1.85 eV for the majority spin and 1.91 eV for the minority spin, which add in squares. In these sums the two spins have 0.06 and 0.49 states per eV and atom, with root-mean-square velocities of 5.16 and 1.82 × 10⁵ m/s. With one relaxation time, the current's spin polarisation is 3%, in favour of the minority spin.", "The remaining notes are on the crystal's structure and ground state.", "DFT often gives a metal weak moments that the real one lacks, so this one's may not be real."]}, "run_times": {"this_property": ["r²SCAN single point with band energies, 5 runs (8 atoms, 968 k-points, spin-polarised): from 10 s (bands at 90 k-points) to 25 s (bands at 320 k-points) on 16 vCPUs (AMD EPYC), summing to 87 s.", "BoltzTraP2, band interpolation and Boltzmann transport, 3 runs (8 atoms, 16 bands): from 7 s (90 irreducible k-points) to 9 s (500 irreducible k-points) on 4 vCPUs (AMD EPYC), summing to 23 s.", "Together these used 25 vCPU-minutes."]}}